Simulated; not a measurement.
{"formula": "Mn15Si26", "space_group": "I-42d", "property": "relaxed structure and ground state", "method": {"name": "r²SCAN+rVV10", "program": "dft", "in_general": "The crystal is relaxed with density functional theory in a plane-wave PAW code, using r²SCAN+rVV10, with spin. That is r²SCAN, a meta-GGA functional, with the nonlocal rVV10 term for dispersion forces. DFT starts from a learned potential's guess (PET-MAD or PET-OMat) where that lies near the starting structure, and from the starting structure too where the guess goes far. A few collinear magnetic orders are tried wherever a moment survives, and the relaxation keeps the starting symmetry unless such an order lowers it. All this is at 0 K, for perfectly ordered crystals, without zero-point energy, spin–orbit coupling or a Hubbard U.", "caveats": ["In our tests, without rVV10, r²SCAN made most magnetic metals' net moments too large, a few by over half. A weak moment can be several times too large, and even a large one may not be real."]}, "notes": ["In our tests, without rVV10, r²SCAN made most magnetic metals' net moments too large, a few by over half. A weak moment can be several times too large, and even a large one may not be real."], "values": {"volume_Å3_per_atom": 11.59, "density_g_per_cm3": 5.43, "formation_energy_eV_per_atom": -0.273, "cohesive_energy_eV_per_atom": 4.59, "band_gap_eV": 0.0, "magnetic_order": "ferrimagnetic", "net_spin_moment_μB_per_formula_unit": 0.98, "largest_atomic_spin_moment_μB": 0.61}, "structure": {"cell": {"a": 5.441, "c": 64.227}, "sites": [["Mn", "4a", 0, 0, 0], ["Mn", "8c", 0, 0, 0.0663], ["Mn", "8c", 0, 0, 0.1336], ["Mn", "8c", 0, 0, 0.1989], ["Mn", "8c", 0, 0, 0.2673], ["Mn", "8c", 0, 0, 0.3318], ["Mn", "8c", 0, 0, 0.4011], ["Mn", "8c", 0, 0, 0.4652], ["Si", "8d", 0.3463, 0.25, 0.125], ["Si", "16e", 0.1552, 0.6955, 0.2196], ["Si", "16e", 0.1533, 0.2092, 0.8958], ["Si", "16e", 0.1533, 0.7278, 0.4894], ["Si", "16e", 0.1625, 0.1674, 0.433], ["Si", "16e", 0.1571, 0.1832, 0.1647], ["Si", "16e", 0.1593, 0.6746, 0.9511]], "relaxed_in": "r²SCAN+rVV10", "starting_structure": "a measured one from the Crystallography Open Database", "before_relaxation": {"space_group": "I-42d", "cell": {"a": 5.531, "c": 65.311}, "sites": [["Mn", "4a", 0, 0, 0], ["Mn", "8c", 0, 0, 0.0653], ["Mn", "8c", 0, 0, 0.133], ["Mn", "8c", 0, 0, 0.1996], ["Mn", "8c", 0, 0, 0.2669], ["Mn", "8c", 0, 0, 0.3326], ["Mn", "8c", 0, 0, 0.4013], ["Mn", "8c", 0, 0, 0.4644], ["Si", "8d", 0.3479, 0.25, 0.125], ["Si", "16e", 0.1485, 0.6811, 0.2189], ["Si", "16e", 0.1523, 0.2256, 0.8937], ["Si", "16e", 0.1555, 0.7161, 0.4881], ["Si", "16e", 0.1566, 0.1657, 0.432], ["Si", "16e", 0.1591, 0.1878, 0.1652], ["Si", "16e", 0.1642, 0.6833, 0.952]]}}, "measured": ["The calculation began from the structure of COD 2310427 (Knott et al., Acta Crystallographica, 1967)."], "notes_on_the_results": {"notes": ["Relaxed Mn₁₅Si₂₆: space group I-42d, 82 atoms in the primitive cell, 11.59 Å³ per atom, 5.43 g/cm³", "Neighbours: Mn1, Mn3, Mn5, Mn7 and Mn8 have 8 Si at 2.27 to 2.52 Å and 4 Mn at 2.92 to 2.94 Å. Mn2 has 10 Si (4 at 2.27 to 2.28 and 6 at 2.58 to 2.81 Å) and 4 Mn (2 at 2.89 and 2 at 2.90 Å). Mn4 and Mn6 have 8 Si at 2.26 to 2.57 Å and 4 Mn at 2.89 to 2.93 Å. Si1 and Si4 have 4 Mn at 2.30 to 2.44 Å and 6 Si at 2.57 to 2.84 Å. Si2 has 5 Mn at 2.29 to 2.68 Å and 4 Si at 2.45 to 2.72 Å. Si3 has 5 Mn (4 at 2.30 to 2.49 and 1 at 2.81 Å) and 3 Si (1 at 2.50, 1 at 2.67 and 1 at 2.68 Å) [4 more Si at 2.81 to 2.87 Å]. Si5 and Si7 have 5 Mn at 2.26 to 2.58 Å and 5 Si at 2.40 to 2.71 Å. Si6 has 5 Mn at 2.28 to 2.56 Å and 7 Si at 2.41 to 2.91 Å.", "Formation energy: −0.273 eV per atom, from antiferromagnetic δ-Mn (space group Im-3m, lower in r²SCAN+rVV10 than its usual form) and Si (space group Fd-3m).", "Magnetism: undecided, since a doubled cell would be over our limit of 160 atoms, and so no order that alternates from cell to cell was tried. The results here are for the lowest order that was found without doubling the cell, which is ferrimagnetic, with a net moment of 0.98 μB per formula unit (μ₀M = 0.024 T). There too, the lowest states are too close to rank with confidence. The moments within atomic spheres, whose radii are about 0.4 of each atom's shortest bond and so grow with it, are Mn1 0.06, Mn2 0.61, Mn3 −0.17, Mn4 0.11, Mn5 −0.26, Mn6 0.07, Mn7 0.05, Mn8 0.17 μB.", "This is the lowest state found from 22 collinear starts. On the structure relaxed from parallel spins, rougher runs with fewer k-points give the states these energies in meV per magnetic atom, by the share of pairs that are opposed: all of Mn3–Mn3 at 2.94 Å and all of Mn5–Mn8 at 2.94 Å (0.3 to 0.8 μB on only 5/6 of the Mn), −0.3; this order (none of Mn3–Mn3 at 2.94 Å and all of Mn5–Mn8 at 2.94 Å), 0; another order (0.4 μB on only 1/3 of the Mn), +1.2. The differences below zero are too small for those runs to tell, and weren't followed up. Some spins of a parallel start turned over by themselves, so there is no relaxed parallel state to compare with. The list leaves out the state without moments, which lies at +19.6. The atoms that count as magnetic here are 13% of the Mn.", "Band gap (r²SCAN+rVV10): none, so it is a metal. Its Fermi level lies about 0.2 eV below a gap of about 0.8 eV, with 2 holes between them for every 82 atoms. The density of states at the Fermi level, averaged over about 0.1 eV, is 0.30 per eV per atom. Its spin polarisation is 93%, in favour of the minority spin. It is a half-metal: the majority spin has a gap of 1.07 eV, with the Fermi level 0.11 eV above the gap's lower edge. But the average reaches an edge of that gap, so the polarisation isn't a half-metal's 100% in the other spin, and the crystal may only be near one."]}, "run_times": {"this_calculation": ["The learned potential PET-OMat, first guess at the structure, which DFT may not use (82 atoms): 13 s on 4 vCPUs (AMD EPYC).", "r²SCAN+rVV10 single point, with its SCF unconverged, 7 runs (82 atoms, spin-polarised): from 20 min (25 k-points) to 41 min (49 k-points, light settings) on 16 vCPUs, summing to 3.6 h.", "r²SCAN+rVV10 single point, 8 runs (82 atoms, spin-polarised): from 19 min to 53 min (both of those: 49 k-points, light settings) on 32 vCPUs, summing to 4.3 h.", "r²SCAN+rVV10 single point (82 atoms, 49 k-points, spin-polarised, light settings): 68 min on 16 vCPUs (AMD EPYC).", "r²SCAN+rVV10 relaxation, 4 runs (82 atoms, 49 k-points): from 4.6 min (5 steps) to 22 min (spin-polarised, 6 steps) on 16 vCPUs, summing to 55 min.", "r²SCAN+rVV10 single point, 18 runs (82 atoms): from 53 s (49 k-points, light settings) to 23 min (121 k-points, spin-polarised) on 16 vCPUs, summing to 2.0 h.", "r²SCAN+rVV10 single point with band energies, 2 runs (82 atoms, 121 k-points, spin-polarised): 12 min (bands at 28 k-points) and 33 min (bands at 55 k-points) on 16 vCPUs (Intel Xeon).", "Together these used 273 vCPU-hours."]}}